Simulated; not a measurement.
{"property": "charge levels of a point defect", "host": "α-quartz SiO₂", "formula": "SiO2", "space_group": "P3_221", "defect": "Al on a site of Si", "symbol": "Al_Si", "method": "The defects' values and the gaps are calculated by DFT, and not measured. The main ones are the hybrid HSE06's, with PBE0's and r²SCAN's beside them where those were obtained. The program is the DFT code, a plane-wave PAW code, at 420 eV, with one mean-value k-point in each supercell. In every functional the cell is held at r²SCAN's lattice, and the host's sites and the distances between them are r²SCAN's. At each charge r²SCAN relaxed many starts in the small cell (sites, bonds made or broken, spins and random moves), and the best of those in the main cell. HSE06 then relaxed the best few at the charges that might be stable, with further starts where a carrier might settle on one atom. PBE0, whose gap is wider, relaxed HSE06's lowest states again. Charged cells have Kumagai and Oba's correction (Phys. Rev. B 89, 195205), by our own code, with the static permittivity. Band edges are the perfect crystal's in the same functional, a hybrid's from a coarse mesh plus r²SCAN's change to a fine one, and they aren't shifted to the measured gap. As a check of the size, r²SCAN's lowest structures were relaxed again in the large cell. There is no spin–orbit coupling, dispersion term or vibrational energy. Each run's spin is collinear and fixed. Open shells with no net spin were tried only on dangling bonds in a covalent crystal, or where some moments had turned over by themselves. Holes on separate anions were mostly tried only with parallel spins, so their net spin is undecided.", "known_error": "Against 60 measured levels of pairs, most of them in Si and none a deep one in an oxide, this method's HSE06 missed by 0.09 eV on average and by at most 0.42, so close levels or spins may be in the wrong order, and 14 of the 60 came out metastable or at or beyond a band's edge. Against 18 measured binding energies HSE06 missed by 0.21 eV on average and by at most 0.74, nearly always binding too strongly. Other functionals' values weren't checked against measurements. Levels in wide-gap oxides and nitrides are probably less sure, since they move with the share of exact exchange. The large cell moved about 95% of r²SCAN's levels and bindings by 0.09 eV or less, though it tends to move a layered host's further. Searching 61 defects again, with three times the random moves, found a lower state in HSE06 for 5 of them, by 0.2 to 0.5 eV, and at 7 of 183 stable charges.", "definitions": "Each charge has the lowest sites, shape and spin that were found for it, so a level may join states on unlike sites. Levels are thermodynamic. Stable charges, structures and unlabelled values are HSE06's. A level at or just beyond an edge is of a localised state, and may lie inside the real gap, above all where HSE06's is too narrow. Another functional's values are for the same charges, from its own valence band, and may lie outside its own gap. They're left out where no such state was obtained in it, or its lowest isn't counted. A state isn't counted if a carrier has over 30% of its weight spread on the far half of the atoms, so shallow, hydrogen-like levels are missing, and such a donor or acceptor shows as charged across the gap. Nor is one in which the host breaks down at an extreme charge, by joining its anions with more holes than the parts bring or by further atoms leaving their sites, though most that have a milder charge's shape do count, as do most pairs with v_O at +2. Such states weren't searched in full. A state's energy is its cell's less the perfect cell's, with its electrons exchanged at the valence band's top and no reservoir for its atoms. Its nearest atoms are in Å from its middle. An atom's moment is the spin in its share of the cell, which can be a neighbour's dangling bond's. A small v is a vacancy.", "notes_with_values_in_HSE06_unless_they_name_another_method": [], "band_gap_eV": {"HSE06": 7.78, "PBE0": 8.55, "r2SCAN": 6.6}, "stable_charges_in_HSE06": [1, 0, -1], "charge_transition_levels": [{"transition": "(+1/0)", "above_valence_band_eV": {"HSE06": 0.18, "PBE0": 0.56, "r2SCAN": -0.19, "r2SCAN_in_the_large_cell": -0.17}, "below_conduction_band_in_HSE06_eV": 7.6}, {"transition": "(0/-1)", "above_valence_band_eV": {"HSE06": 1.32, "PBE0": 1.71, "r2SCAN": 0.85, "r2SCAN_in_the_large_cell": 0.85}, "below_conduction_band_in_HSE06_eV": 6.46}], "states": [{"method": "HSE06", "charge": 2, "stable_for_fermi_levels_eV": null, "net_spin_μB": 3, "structure": "One Al lies between the sites, with 4 O at 1.70 to 1.87 Å. A 4-fold site of Si is empty, 1.56 Å from the Al. Its largest moments, in μB, are 0.97 on O, 0.50 on O, 0.47 on O, 0.40 on O and 0.36 on O.", "energy_eV": {"HSE06": 103.02}, "of_which_Kumagai_Oba_correction_eV": 1.351}, {"method": "HSE06", "charge": 1, "stable_for_fermi_levels_eV": [0.0, 0.18], "net_spin_μB": 2, "structure": "One Al lies on a 4-fold site of Si, with 4 O at 1.67 to 1.81 Å. Its largest moments, in μB, are 0.74 on O, 0.74 on O, 0.11 on O and 0.10 on O.", "energy_eV": {"HSE06": 101.624}, "of_which_Kumagai_Oba_correction_eV": 0.325, "nearest_atoms": ["Al 0.00 0.00 0.00", "O -1.03 -0.34 1.27", "O 0.24 -1.06 -1.27", "O -0.49 1.58 -0.72", "O 1.62 0.38 0.72"], "next_state_found": {"method": "HSE06", "higher_by_eV": {"HSE06": 0.08}, "net_spin_μB": 2, "structure": "One Al lies on a 4-fold site of Si, with 4 O at 1.66 to 1.82 Å. Its largest moments, in μB, are 0.73 on O, 0.66 on O and 0.24 on O."}}, {"method": "HSE06", "charge": 0, "stable_for_fermi_levels_eV": [0.18, 1.32], "net_spin_μB": 1, "structure": "One Al lies on a 4-fold site of Si, with 4 O at 1.69 to 1.84 Å. Its largest moments, in μB, are 0.72 on O and 0.12 on O.", "energy_eV": {"HSE06": 101.802}, "of_which_Kumagai_Oba_correction_eV": 0, "nearest_atoms": ["Al 0.00 0.00 0.00", "O -0.57 1.36 -0.83", "O 1.60 0.11 0.54", "O -1.07 -0.71 1.13", "O -0.06 -1.33 -1.28"]}, {"method": "HSE06", "charge": -1, "stable_for_fermi_levels_eV": [1.32, 7.78], "net_spin_μB": 0, "structure": "One Al lies on a 4-fold site of Si, with 4 O at 1.73 Å.", "energy_eV": {"HSE06": 103.123}, "of_which_Kumagai_Oba_correction_eV": 0.377, "nearest_atoms": ["Al 0.00 0.00 0.00", "O -0.61 1.49 -0.63", "O 1.59 0.23 0.62", "O 0.02 -1.17 -1.27", "O -1.02 -0.57 1.28"]}], "search": {"charges_tried": [-3, -2, -1, 0, 1, 2], "r2SCAN_relaxations_in_the_small_cell": 388, "r2SCAN_relaxations_in_the_main_cell": 28, "HSE06_relaxations": 17}, "host_crystal": {"lattice": "relaxed in r²SCAN", "primitive_cell_Å": ["4.9208 0.0000 0.0000", "-2.4604 4.2615 0.0000", "0.0000 0.0000 5.4165"], "atoms_Å": ["Si 2.3079 0.0000 3.6110", "Si -1.1539 1.9987 1.8055", "Si 1.3064 2.2628 0.0000", "O -1.0889 3.1153 2.9720", "O 0.3069 1.7608 1.1665", "O 0.7820 3.6469 4.7775", "O 3.2424 0.6146 2.4444", "O 1.3715 1.1462 4.2499", "O 2.7673 2.5007 0.6389"], "static_permittivity_in_r2SCAN_xx_yy_zz": [4.4, 4.4, 4.6], "supercells": {"small": {"atoms": 72, "nearest_image_Å": 10.1}, "main": {"atoms": 144, "nearest_image_Å": 13, "matrix": [[-2, 1, 0], [-2, -3, 0], [2, 1, 2]], "k_point": [0.23, -0.23, -0.25]}, "large": {"atoms": 288, "nearest_image_Å": 16.9}}}, "run_times": ["search of many r²SCAN relaxations, four at a time, in the small cell, 6 runs (72 atoms): 400 to 1,645 s each on 16 vCPUs (AMD EPYC).", "r²SCAN relaxation, in the main cell, 29 runs: 29 to 190 s each on 8 vCPUs (AMD EPYC).", "HSE06 band edges, in the primitive cell (9 atoms): 14 s on 32 vCPUs (AMD EPYC).", "r²SCAN band edges, in the primitive cell, 2 runs (9 atoms): 5 to 16 s each on 32 vCPUs (AMD EPYC).", "HSE06 relaxation, in the main cell, 18 runs: 5 to 20 s each on one H100.", "r²SCAN relaxation, in the large cell: 27 s on 32 vCPUs (AMD EPYC).", "r²SCAN relaxation, in the large cell, 3 runs: 5 to 9 s each on one H100.", "PBE0 relaxation, in the main cell, 4 runs: 5 to 11 s each on one H100.", "PBE0 band edges, in the primitive cell (9 atoms): 12 s on 32 vCPUs (AMD EPYC)."]}